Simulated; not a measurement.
{"formula": "SrLa2PtO6", "space_group": "P2_1/c", "property": "relaxed structure and formation energy", "method": {"name": "r²SCAN", "program": "our DFT code", "known_error": "On oxides and halides in our tests, it missed measured formation enthalpies by 0.07 eV per atom and volumes by 1% on average. Its competing phases and elements may have used any of our builds. Put on one zero, their energies agreed within 0.13 meV per atom in nine of ten, but about one magnetic run in fifty ended in another state."}, "notes": ["A learned potential took the relaxation's first steps, and DFT finished it. No distortion of lower symmetry was looked for, except any that an order of spins or orbitals brings, so the crystal may be unstable against one.", "The values with spin–orbit coupling rest on a further run, with no atom moved. All the others leave it out. In our tests on six compounds, our DFT code and VASP differed by 0.01 eV per atom on average in the coupling's effect on the formation energy.", "The hull is built from a list of measured and predicted phases of these elements, in the same method. Most of those were relaxed by a learned potential and then loosely by DFT, which in a few left the potential's cell as it was.", "In our tests the cohesive energies of 22 transition metals missed by 0.4 eV per atom on average, and a compound carries its elements' errors in proportion.", "A label such as O1 counts that element's sites, in the structure's order.", "The formation energy is relative to fcc Sr (ferromagnetic in r²SCAN, unlike the real metal; the moments lower that metal by about 8 meV per Sr atom), double hcp La, fcc Pt and O₂ molecules.", "Our list of phases has no other structure of this formula, so none was compared.", "In our tests on compounds of Rh, Ir, Pd, Pt or Au with oxygen or a halogen, the gap in r²SCAN was typically 30 to 50% narrower than HSE06's, which may itself be too wide.", "With spin–orbit coupling a gap in r²SCAN is usually too narrow, so it needn't be nearer the real one than the gap without."], "values": {"formation_energy_eV_per_atom": -2.681, "energy_above_hull_meV_per_atom": 38, "cohesive_energy_eV_per_atom": 5.92, "band_gap_eV": 2.6, "gap_is_direct": false, "least_direct_gap_eV": 2.65, "density_g_per_cm3": 7.45, "volume_Å3_per_atom": 14.64, "magnetic_order": "none", "formation_energy_with_spin_orbit_eV_per_atom": -2.692, "band_gap_with_spin_orbit_eV": 2.45, "least_direct_gap_with_spin_orbit_eV": 2.53, "dimensions_of_bonding": 3, "is_polar": false, "nearest_neighbours_Å": {"Pt–O": 2.02, "Sr–O": 2.37, "La–O": 2.39}, "neighbours": {"Sr": "6 O (2 at 2.37 and 4 at 2.44 Å) [SrO₆ octahedron, angles 84 to 96°]", "La": "8 O at 2.39 to 3.11 Å [1 more O at 3.57 Å]", "Pt": "6 O (2 at 2.02, 2 at 2.04 and 2 at 2.05 Å) [PtO₆ octahedron]", "O1": "1 Pt at 2.04 Å, 2 La at 2.39 and 2.48 Å and 1 Sr at 2.44 Å", "O2": "1 Pt at 2.02 Å, 1 Sr at 2.37 Å and 3 La (1 at 2.39, 1 at 2.82 and 1 at 2.91 Å)", "O3": "1 Pt at 2.05 Å, 3 La (1 at 2.42, 1 at 2.65 and 1 at 3.11 Å) and 1 Sr at 2.44 Å"}, "shortest_distances_of_other_pairs_Å": {"Sr–La": 3.39, "La–Pt": 3.44}, "lowest_mixture_of_other_formulas": [{"formula": "La5Pt2O12", "space_group": "C2/m", "share_of_atoms": 0.57, "formation_energy_eV_per_atom": -2.721, "structure_is_from": "Alexandria"}, {"formula": "Sr4PtO6", "space_group": "R-3c", "share_of_atoms": 0.275, "formation_energy_eV_per_atom": -2.488, "structure_is_from": "the Materials Project"}, {"formula": "La4PtO7", "space_group": "P-1", "share_of_atoms": 0.14, "formation_energy_eV_per_atom": -3.201, "structure_is_by_analogy": true}, {"formula": "La2Pt2O5", "space_group": "P4_2/m", "share_of_atoms": 0.015, "formation_energy_eV_per_atom": -2.38, "structure_is_by_analogy": true}], "energy_above_that_mixture_meV_per_atom": 38}, "structure": {"cell": {"a": 5.748, "b": 6.116, "c": 10.08, "beta": 124.3}, "sites": [["Sr", "2a", 0, 0, 0], ["La", "4e", 0.2651, 0.0581, 0.745], ["Pt", "2d", 0.5, 0, 0.5], ["O", "4e", 0.1504, 0.0633, 0.2769], ["O", "4e", 0.2634, 0.6744, 0.0533], ["O", "4e", 0.411, 0.2219, 0.0761]], "relaxed_in": "r²SCAN", "before_relaxation": {"source": "a guess, made by putting other elements into a known structure and scaling its cell", "space_group": "P2_1/c", "cell": {"a": 5.815, "b": 6.096, "c": 10.136, "beta": 124.4}, "sites": [["Sr", "2a", 0, 0, 0], ["La", "4e", 0.2672, 0.0587, 0.7487], ["Pt", "2d", 0.5, 0, 0.5], ["O", "4e", 0.1512, 0.0478, 0.2666], ["O", "4e", 0.2648, 0.6867, 0.0557], ["O", "4e", 0.3852, 0.2142, 0.0644]]}}, "notes_on_the_results": {"notes": ["Through its 6 O, Sr shares faces with 2 La, edges with 4 La, and corners with 2 La and 6 Pt. Through its 8 O, La shares faces with 1 Sr and 1 Pt, edges with 2 Sr, 4 La and 2 Pt, and corners with 1 Sr, 6 La and 1 Pt. Through its 6 O, Pt shares faces with 2 La, edges with 4 La, and corners with 6 Sr and 2 La.", "No moments survive from a start with parallel spins.", "The band gap is indirect, from the zone-boundary point k = (0.5, 0, 0) to the zone-boundary point k = (0.5, 0.5, −0.5). The least direct gap lies at the zone-boundary point k = (0.5, 0.5, −0.5). Here k is in the reciprocal axes of the conventional cell."]}, "run_times": {"relaxation_and_ground_state": ["The learned potential PET-MAD, first guess at the structure, which DFT may not use (20 atoms): 22 s on 4 vCPUs (AMD EPYC).", "Our DFT code, r²SCAN single point, 2 runs (20 atoms): 12 s (24 k-points) and 24 s (36 k-points, spin-polarised) on 4 vCPUs (AMD EPYC).", "Our DFT code, r²SCAN single point (20 atoms, 140 k-points): 14 s on 16 vCPUs (AMD EPYC).", "Our DFT code, r²SCAN relaxation (20 atoms, 36 k-points, 6 steps): 13 s on 16 vCPUs (AMD EPYC).", "Our DFT code, r²SCAN single point with band energies, 2 runs (20 atoms, 36 k-points): 10 s (bands at 46 k-points) and 17 s (bands at 98 k-points) on 16 vCPUs (AMD EPYC).", "Our DFT code, r²SCAN single point with band energies (20 atoms, 36 k-points, bands at 10 k-points): 18 s on 4 vCPUs (AMD EPYC).", "Our DFT code, r²SCAN+SOC single point with band energies, 2 runs (20 atoms, 24 k-points): 19 s (bands at 12 k-points) and 22 s (with a search for the band edges over many further k-points) on 16 vCPUs (AMD EPYC).", "Together these used 30 vCPU-minutes."]}}